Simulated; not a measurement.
{"formula": "Mg3Rh2Si3", "space_group": "Pnma", "property": "plasma frequency and Fermi velocity", "method": {"name": "r²SCAN", "program": "The DFT code and BoltzTraP2 26.3.1", "known_error": "In our tests on 28 metals, its plasma frequencies missed the measured ones by 13% in the median and were mostly too high, most of all in the magnets Fe and FeSn, at 1.7 and 2.6 times the measured."}, "notes": ["BoltzTraP2 interpolated the bands from 1235 irreducible k-points. The sums over the Fermi surface are at 300 K, without spin–orbit coupling. The plasma frequency is Drude's, unscreened. All electrons are taken to have one mean free path λ, which isn't calculated. Correlations that make electrons heavier are left out."], "caution": "The crystal's structure or ground state is in some doubt; see the notes after the results.", "values": {"plasma_frequency_eV": 2.9, "rms_fermi_velocity_1e5_m_per_s": 3.74, "resistivity_times_mean_free_path_1e-16_ohm_m2": 23.6, "lowest_plasma_frequency_eV": 2.63, "highest_plasma_frequency_eV": 3.15, "resistivity_times_mean_free_path_along_best_axis_1e-16_ohm_m2": 21.0, "resistivity_times_mean_free_path_along_worst_axis_1e-16_ohm_m2": 26.6}, "structure": {"cell": {"a": 7.1, "b": 14.474, "c": 5.176}, "sites": [["Mg", "4c", 0.1891, 0.25, 0.1144], ["Mg", "8d", 0.029, 0.1186, 0.606], ["Rh", "8d", 0.114, 0.608, 0.8937], ["Si", "4c", 0.3404, 0.25, 0.6192], ["Si", "8d", 0.1793, 0.0326, 0.1107]], "relaxed_in": "r²SCAN", "starting_structure": "a calculated one from the Alexandria database"}, "ground_state": {"method": "r²SCAN", "program": "dft", "energy_above_hull_meV_per_atom": 86, "magnetic_order": "none"}, "notes_on_the_results": {"notes": ["The plasma frequency is 3.15 eV along b, 2.91 along a and 2.63 along c, with a root mean square of 2.90. On their own k-mesh, these sums have 0.38 states per eV and atom at the Fermi level.", "The resistivity times λ is 21.0 × 10⁻¹⁶ Ω m² along b, 23.9 along a and 26.6 along c, with a harmonic mean of 23.6.", "The remaining notes are on the crystal's structure and ground state.", "Started from a learned potential's guess instead, DFT relaxes the crystal into another form, with space group Pnma and 16.78 Å³ per atom, which is 11 meV per atom lower, and which the energy above the hull doesn't count."]}, "run_times": {"this_property": ["r²SCAN single point with band energies, 10 runs (32 atoms, 80 k-points): from 29 s (bands at 88 k-points) to 2.3 min (bands at 618 k-points) on 16 vCPUs (Intel Xeon), summing to 15 min.", "BoltzTraP2, band interpolation and Boltzmann transport, 5 runs (32 atoms, 10 bands): from 2 s (36 irreducible k-points) to 15 s (1,235 irreducible k-points) on 4 vCPUs (AMD EPYC), summing to 29 s.", "Together these used 3.9 vCPU-hours."]}}